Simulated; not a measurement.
{"formula": "GdScO3", "space_group": "Pnma", "property": "vacancy", "of": {"defect": "Sc vacancy", "charge": 0}, "method": {"name": "r²SCAN supercell, relaxed in a fixed cell", "program": "dft", "known_error": "In 25 pure metals the vacancy's energy was 0.3 eV from the measured one on average and up to 1.1 eV off, and five vacancies other than O's in compounds with a gap were 0.2 to 1.1 eV too low; no alloy or metallic compound was checked, and of magnetic compounds only two oxides, whose O vacancies were 0.3 and 0.9 eV too high."}, "notes": ["It is in an antiferromagnetic supercell of 80 atoms that repeats every 11.0 Å.", "In the compound the chemical potential of Sc is at most its element's, and wherever it is lower, the vacancy costs less by as much.", "Only the neutral defect was calculated, though in a crystal with a gap a charged one may cost less.", "The remaining notes are on the crystal's structure and ground state.", "The gap in r²SCAN is typically 20 to 30% too narrow, by our tests.", "r²SCAN can choose the wrong magnetic order, or give one to a crystal that really has none."], "caution": "Some of these results are doubtful; see the notes after them.", "values": {"formation_energy_with_its_atom_put_in_its_element_eV": 14.06, "the_same_with_no_atom_moved_eV": 15.53, "element_as": "hcp Sc (space group P6_3/mmc, ferromagnetic in r²SCAN, unlike the real metal; the moments lower that metal by about 40 meV per Sc atom)", "change_of_net_moment_muB": 1.0}, "structure": {"cell": {"a": 5.75, "b": 7.944, "c": 5.479}, "sites": [["Gd", "4c", 0.0609, 0.25, 0.4819], ["Sc", "4a", 0, 0, 0], ["O", "4c", 0.4498, 0.25, 0.6221], ["O", "8d", 0.1953, 0.5638, 0.6929]], "relaxed_in": "r²SCAN", "starting_structure": "a measured one from the Crystallography Open Database"}, "ground_state": {"method": "r²SCAN", "program": "dft", "energy_above_hull_meV_per_atom": 0, "magnetic_order": "antiferromagnetic"}, "notes_on_the_results": {"notes": ["Relaxing moves the nearest atoms: 6 O by between 0.55 Å inwards and 0.25 Å outwards. That counts only the distance from the site, and the whole move is up to 1.23 Å. The distances that shorten by 0.4 Å or more, to under 3.6 Å, are 1 Gd–O from 2.85 to 2.41 Å, 1 O–O from 2.92 to 1.34 Å, 1 O–Sc from 3.86 to 2.92 Å, 1 Gd–O from 4.43 to 3.38 Å, 1 O–O from 3.20 to 2.78 Å and 1 O–O from 3.56 to 2.87 Å.", "The crystal's gap in r²SCAN is 4.62 eV, and the vacancy leaves 1.0 empty states in it, about 0.8 eV above the valence band, and 1.0 empty states in it, about 4.2 eV above the valence band. Further empty levels lie down to about 0.3 eV under the conduction band, and its filled levels lie up to about 0.1 eV above the valence band.", "Many real oxides, nitrides and halides trap a hole on one or two anions beside a cation's vacancy, and a functional without exact exchange tends to spread it. So such a vacancy's empty levels may lie much deeper in the gap, and nothing here shows that it is a shallow acceptor.", "A learned potential (PET-OMat) gave DFT its first guess, and found no other low minimum by pushing the atoms around this vacancy. Four further starting structures for DFT had a new bond between two of the vacancy's anions. One of those gave the lowest form. Also relaxed: the same site from a starting structure with bonded anions, 0.05 eV higher (its largest move is O's 1.38 Å and its shortest new contact is O–O at 1.34 Å); the same site from a starting structure with bonded anions, 0.14 eV higher (its largest move is O's 1.53 Å and its shortest new contact is O–O at 1.37 Å); the same site from a starting structure with bonded anions, 0.21 eV higher (its largest move is O's 1.60 Å, its shortest new contact is O–O at 1.36 Å and its highest filled level lies about 0.3 eV above the valence band); the same site from its first guess, 0.53 eV higher.", "The remaining notes are on the crystal's structure and ground state.", "Learned potentials relaxed some other structures of this formula and put them higher, and DFT didn't calculate them, so one may still be lower."]}, "run_times": {"this_property": ["The learned potential PET-OMat, relaxations of a supercell with a vacancy (79 atoms, 1 defect position): 78 s on 16 vCPUs (AMD EPYC).", "r²SCAN relaxation in a fixed cell, 6 runs (8 k-points, spin-polarised): from 1.9 min (80 atoms, 5 steps) to 7.5 min (79 atoms, 20 steps) on 16 vCPUs (AMD EPYC), summing to 29 min.", "r²SCAN single point, 2 runs (20 atoms, spin-polarised): 26 s (32 k-points) and 39 s (64 k-points) on 4 vCPUs (AMD EPYC).", "r²SCAN single point, 5 runs (79 atoms, spin-polarised): from 77 s to 2.9 min (both of those: 8 k-points) on 16 vCPUs (AMD EPYC), summing to 11 min.", "Together these used 11 vCPU-hours.", "Its runs, timed or not, include those on the perfect crystal, but not any shared ones behind its element's energy."]}}